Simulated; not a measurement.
{"material": "amorphous Si₆₅B₂₆Al₉ oxide", "family": "silicate glasses and oxynitrides", "design": {"base": "Si", "second": "B", "second_percent": 26, "third": "Al", "third_percent": 9, "fourth": null, "fourth_percent": 0, "nitrogen": 0}, "nominal_atomic_percent": {"Al": 3.19, "B": 9.2, "O": 64.6, "Si": 23.01}, "method": "One cell of this glass, which learned potentials quenched from the melt and DFT then relaxed. One cell's values scatter about the glass's. Springs kept the hot anions from pairing. So fast a quench leaves more disorder than a real glass has, and the composition may really crystallise or unmix. VASP then calculated the cells in r²SCAN+rVV10 at one k-point, without spin. A cell counts as relaxed if no force is over 0.15 eV/Å. A learned potential proposes how the ions follow a strain or a field, and directions in which it slides are pinned. That can leave one cell's modulus a fifth too high. The moduli are Voigt's averages, an upper bound. Neighbours are counted within 1.32 times the cation's usual distance to its three nearest anions, and their means are over the cations. The mean bond length averages each kind of bond's median. The formation energy is from the elements' crystals and molecules, whose runs had their own cutoff and k-meshes, with no correction. The electrons' responses are plain r²SCAN's. The spectrum is of independent electrons on a finer mesh, with the empty bands raised by HSE06's shift. Tauc's line is fitted where α is 30,000 to 200,000 per cm, and no gap is given where it ends well below the cells' lowest transitions. The index is at 633 nm, from ε∞ in a finite field, with that spectrum's dispersion.", "check_against_measurements": {"summary": "Against measurements on dense films and bulk glasses of oxides and oxynitrides, this method's mean error, and its root-mean-square error in a change, were: density 1% low and 5% (45 cases); Young's modulus 18% low and 21% (29 cases); index 1% high and 3% (34 cases); dielectric constant κ 3% low and 37% (76 cases); Tauc gap 13% low and 23% (31 cases, and 1 with no value). Over amorphous materials of all sorts, they were 1% high and 2% for 50 bond lengths, and 1% high and 13% for 53 coordination numbers. No formation energy or thermal conductivity was compared.", "properties": {"density": {"bar": "met", "least_change_taken_as_resolved": "12%"}, "Young's modulus": {"bar": "missed, with an error in a change of 21% (23% among films), against a bar of 11% and 64% for predicting no change", "least_change_taken_as_resolved": "26%"}, "refractive index": {"bar": "missed, with an error in a change of 4.1% among films, against a bar of 3.5% and 19% for predicting no change", "least_change_taken_as_resolved": "7%"}, "dielectric constant κ": {"bar": "missed, with an error in a change of 37% (45% among films), against a bar of 15% and 90% for predicting no change", "least_change_taken_as_resolved": "57%"}, "Tauc gap": {"bar": "missed, with an error in a change of 23%, against a bar of 9% and 39% for predicting no change", "least_change_taken_as_resolved": "26%"}, "mean bond length": {"bar": "missed, with an error in a change of 2.7% among films, against a bar of 2% and 22% for predicting no change", "least_change_taken_as_resolved": "4%"}, "mean coordination number": {"bar": "missed, with an error in a change of 13% (15% among films), against a bar of 10% and 69% for predicting no change", "least_change_taken_as_resolved": "17%"}}}, "atoms_in_the_cell": {"Al": 3, "B": 9, "O": 64, "Si": 23}, "density_g_per_cm3": 2.12, "youngs_modulus_gpa": 52.827, "mean_coordination": 3.771, "mean_bond_length_angstrom": 1.582, "formation_energy_ev_per_atom": -2.868, "static_dielectric_constant": 3.883, "refractive_index": 1.46, "tauc_gap_ev": 7.795, "bulk_modulus_gpa": 32.066, "shear_modulus_gpa": 21.555, "electronic_dielectric_constant": 2.109, "hse06_gap_between_levels_at_gamma_ev": 6.605, "failures": [], "structure_from_the_learned_potential": {"cubic_cell_side_angstrom": 11.348, "positions_angstrom": {"Al": [[9.234, 6.215, 10.687], [10.936, 8.167, 2.117], [2.965, 0.562, 6.956]], "B": [[0.987, 2.469, 3.533], [0.282, 1.223, 7.507], [5.542, 9.455, 9.543], [0.836, 0.571, 9.871], [2.484, 9.758, 5.845], [8.749, 6.448, 1.614], [2.559, 5.526, 0.003], [5.498, 9.796, 2.911], [1.205, 0.06, 3.051]], "O": [[1.785, 10.706, 6.482], [6.605, 6.376, 4.798], [3.949, 1.707, 6.11], [5.213, 8.87, 3.869], [1.434, 3.515, 2.767], [3.805, 2.859, 1.643], [5.057, 7.738, 6.312], [1.422, 11.194, 1.736], [1.414, 5.009, 10.842], [0.771, 4.008, 8.446], [3.305, 6.307, 10.499], [7.868, 4.311, 3.725], [9.855, 9.372, 2.769], [3.243, 3.109, 8.7], [2.934, 5.242, 1.307], [0.532, 6.577, 8.756], [9.923, 9.451, 5.405], [8.519, 10.624, 7.371], [4.572, 8.012, 0.661], [0.497, 10.869, 10.654], [5.84, 6.003, 10.916], [8.255, 6.94, 9.487], [0.357, 6.892, 6.081], [2.326, 4.14, 6.283], [0.576, 10.498, 3.848], [6.141, 3.578, 0.511], [8.121, 8.15, 7.029], [1.842, 1.444, 10.213], [6.839, 5.97, 7.394], [6.276, 2.926, 5.301], [2.046, 8.682, 5.181], [0.064, 0.721, 8.733], [10.31, 5.017, 10.175], [6.068, 5.572, 2.268], [6.495, 9.893, 5.876], [1.538, 1.841, 7.216], [8.89, 2.577, 5.396], [7.585, 1.766, 3.262], [9.622, 6.119, 7.439], [5.399, 0.771, 4.216], [2.456, 6.238, 4.724], [5.792, 1.192, 1.507], [10.522, 8.617, 7.758], [3.879, 10.031, 5.9], [0.42, 7.391, 3.439], [1.635, 1.266, 3.557], [6.701, 10.47, 2.834], [2.833, 9.928, 11.331], [6.364, 0.854, 6.849], [10.708, 1.183, 6.542], [8.095, 5.553, 0.685], [0.634, 8.753, 0.887], [4.613, 5.22, 6.083], [4.514, 10.146, 2.015], [6.179, 10.061, 8.512], [11.209, 2.648, 4.286], [3.666, 4.238, 3.822], [5.105, 8.122, 9.451], [5.35, 10.138, 10.721], [8.346, 6.666, 2.856], [4.476, 1.882, 10.669], [9.742, 0.399, 4.205], [3.593, 0.457, 8.571], [9.798, 7.043, 0.981]], "Si": [[10.186, 1.674, 5.096], [5.164, 9.107, 5.471], [1.257, 7.322, 4.8], [2.936, 3.994, 2.382], [6.891, 10.716, 7.215], [7.646, 2.888, 4.44], [4.306, 9.61, 0.517], [6.396, 0.725, 2.93], [3.261, 4.953, 5.23], [0.432, 5.15, 9.554], [1.311, 10.14, 0.508], [4.691, 7.118, 10.675], [10.313, 10.23, 4.036], [7.152, 5.716, 3.481], [6.427, 5.126, 0.757], [8.185, 6.767, 7.875], [10.974, 7.059, 7.492], [3.327, 1.686, 9.555], [5.46, 1.553, 5.659], [5.788, 6.306, 6.199], [2.032, 3.377, 7.66], [5.037, 2.376, 0.738], [9.304, 9.276, 6.883]]}}, "structure_relaxed_by_dft": {"cubic_cell_side_angstrom": 11.312, "positions_angstrom": {"Al": [[9.214, 6.177, 10.668], [10.894, 8.136, 2.099], [2.969, 0.524, 6.909]], "B": [[0.99, 2.47, 3.519], [0.277, 1.206, 7.477], [5.542, 9.438, 9.512], [0.823, 0.567, 9.844], [2.446, 9.72, 5.833], [8.72, 6.436, 1.62], [2.566, 5.496, 11.302], [5.477, 9.758, 2.918], [1.215, 0.061, 3.05]], "O": [[1.735, 10.657, 6.474], [6.565, 6.367, 4.803], [3.92, 1.71, 6.08], [5.169, 8.842, 3.88], [1.443, 3.515, 2.754], [3.803, 2.82, 1.633], [5.023, 7.734, 6.326], [1.432, 11.148, 1.737], [1.422, 4.966, 10.803], [0.762, 3.972, 8.408], [3.296, 6.292, 10.444], [7.845, 4.323, 3.699], [9.824, 9.359, 2.729], [3.239, 3.092, 8.654], [2.964, 5.214, 1.287], [0.523, 6.544, 8.748], [9.881, 9.408, 5.373], [8.507, 10.615, 7.337], [4.572, 7.984, 0.658], [0.479, 10.835, 10.635], [5.824, 5.971, 10.874], [8.244, 6.933, 9.482], [0.377, 6.859, 6.077], [2.299, 4.111, 6.237], [0.573, 10.472, 3.853], [6.134, 3.557, 0.527], [8.089, 8.137, 7.02], [1.849, 1.424, 10.175], [6.801, 5.958, 7.401], [6.239, 2.952, 5.27], [2.056, 8.638, 5.154], [0.049, 0.718, 8.707], [10.269, 4.964, 10.154], [6.029, 5.579, 2.263], [6.469, 9.887, 5.856], [1.538, 1.808, 7.183], [8.85, 2.587, 5.388], [7.562, 1.776, 3.248], [9.583, 6.098, 7.416], [5.378, 0.781, 4.199], [2.445, 6.201, 4.673], [5.791, 1.157, 1.485], [10.496, 8.595, 7.736], [3.846, 10.032, 5.908], [0.391, 7.362, 3.433], [1.649, 1.27, 3.554], [6.688, 10.426, 2.849], [2.831, 9.9, 11.278], [6.343, 0.883, 6.825], [10.669, 1.182, 6.509], [8.069, 5.536, 0.696], [0.652, 8.706, 0.886], [4.577, 5.212, 6.09], [4.499, 10.113, 2.017], [6.176, 10.051, 8.485], [11.16, 2.641, 4.25], [3.685, 4.209, 3.807], [5.111, 8.102, 9.412], [5.347, 10.115, 10.694], [8.299, 6.686, 2.85], [4.482, 1.872, 10.614], [9.689, 0.401, 4.182], [3.594, 0.434, 8.525], [9.779, 7.015, 0.981]], "Si": [[10.139, 1.676, 5.072], [5.134, 9.097, 5.478], [1.25, 7.285, 4.779], [2.953, 3.972, 2.366], [6.879, 10.711, 7.194], [7.616, 2.905, 4.42], [4.298, 9.583, 0.518], [6.385, 0.719, 2.919], [3.251, 4.927, 5.204], [0.425, 5.104, 9.528], [1.313, 10.1, 0.506], [4.686, 7.095, 10.628], [10.271, 10.2, 4.013], [7.114, 5.727, 3.477], [6.407, 5.107, 0.762], [8.151, 6.753, 7.871], [10.94, 7.032, 7.476], [3.329, 1.668, 9.508], [5.435, 1.574, 5.636], [5.752, 6.298, 6.207], [2.022, 3.346, 7.614], [5.038, 2.346, 0.726], [9.277, 9.254, 6.858]]}}, "run_times": ["melt and quench on the learned potential PET-MAD-S 1.6, 3 runs (96 to 99 atoms): 4,302 to 4,631 s each on 4 vCPUs (AMD EPYC).", "r²SCAN+rVV10 relaxation in VASP, 6 runs (96 to 104 atoms): 193 to 416 s each on 16 vCPUs (AMD EPYC, Intel Xeon).", "r²SCAN response to a field in VASP, 3 runs (96 to 99 atoms): 882 to 1,678 s each on 16 vCPUs (AMD EPYC, Intel Xeon).", "r²SCAN response to a field in VASP (again, by damped steps, as the Born charges had missed their sum rule), 2 runs (99 atoms): 2,068 to 2,974 s each on 16 vCPUs (AMD EPYC).", "r²SCAN+rVV10 force constants in VASP, 3 runs (96 to 99 atoms): 407 to 642 s each on 16 vCPUs (AMD EPYC, Intel Xeon).", "r²SCAN+rVV10 elastic constants in VASP, 5 runs (96 to 104 atoms): 590 to 796 s each on 16 vCPUs (AMD EPYC, Intel Xeon).", "HSE06 levels in VASP, 3 runs (96 to 99 atoms): 115 to 155 s each on 16 vCPUs (AMD EPYC, Intel Xeon).", "r²SCAN optical spectrum in VASP, 3 runs (96 to 99 atoms): 369 to 437 s each on 16 vCPUs (Intel Xeon).", "melt and quench on the learned potential PET-MAD-S 1.6 (with VASP's single points, to correct its pressure), 3 runs (99 to 104 atoms): 7,311 to 9,169 s each on 4 vCPUs (AMD EPYC)."]}